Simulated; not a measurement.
{"material": "Hf0.5Zr0.5O2 with Si on 6.25% of the cation sites and uncompensated vacancies on 3.12% of the O sites, stress-free", "series": ["Hf0.5Zr0.5O2 with 2 Si on cation sites and n uncompensated anion vacancies, in a cell of 32 formula units, stress-free: the number n changes", "Hf0.5Zr0.5O2 with n Si on cation sites and 2 uncompensated anion vacancies, in a cell of 32 formula units, stress-free: the number n changes", "Fluorite oxides with 2 Si on cation sites and 2 uncompensated anion vacancies, in a cell of 32 formula units, stress-free: the host changes", "Hf0.5Zr0.5O2 with 2 X on cation sites and 2 uncompensated anion vacancies, in a cell of 32 formula units, stress-free: the element X changes"], "method": "Plane-wave PAW DFT in our DFT code, with static nuclei, in a neutral periodic cell of 32 formula units, Hf15Zr15Si2O62. Structures were searched with the learned potential PET-MAD, which also proposed the steps, and relaxed on r²SCAN+rVV10's forces at the k-point (¼, ¼, ¼). Values in r²SCAN, PBEsol and LDA are each relaxed again in that functional, on its own lattice, and HSE06's are single points on the r²SCAN+rVV10 structures. Energies, gaps and charges are taken on four k-points that include Γ, after a search for lower electronic states, which also tries spin in the main method, and in the others if the gap is narrow. A gap is between the last filled and the first empty level there, a defect's included. The smooth cutoff is centred at 570 eV, or 510 eV in HSE06. The cell's edges are free and its angles held, but for the monoclinic phase's own. The polar phase's long axis is a, its polar and spacer layers alternate along b, and its polar axis is c. Space groups are those of the pure oxides. Each phase was tested for a plateau by relaxing its atoms further, towards 0.001 eV/Å, and then its cell if they moved, and any fall of over 0.5 meV per formula unit was kept. The cations are in one fixed quasi-random arrangement. Coordinations are Hoppe's effective ones, with their weighted bond lengths. Uncompensated vacancies were put in one at a time, and r²SCAN+rVV10 tried each on every distinct site of each stress-free phase. The search for the tetragonal phase leans against forms in which Hf and Zr lose their eighth bond, and of two searches for a sevenfold phase, one that keeps it whole is preferred to one that half collapses. Two cells' levels are lined up by the mean electrostatic potential at their O atoms. There is no vibrational, surface or interface energy.", "known_errors": ["The checks against measurements give mean differences, for r²SCAN+rVV10 unless another method is named. Our marks were set beforehand. A value's is in brackets, and changes between compositions or stresses have to be within 50% of their size, with 80% going the right way.", "The polar phase's lattice constants, against measured ones of HfO2 with Ce, Y or Zr and of ZrO2: 0.6% off on 16 values (mark 1%). This met our marks.", "The HSE06 gap, against a film of Hf0.5Zr0.5O2: 6% too high on 1 value (mark 10%). This met our marks.", "The tetragonal phase's energy over the monoclinic's at 0 K, against the heats of that change in hot HfO2 and ZrO2: 28% too high on 2 values (mark 30%); the change is 98% off. This missed our marks.", "Whether the dopants with which one lab found a high remanent polarisation (Y, La, Sr, Ba, Nd, Sm and Er) favour polar over monoclinic HfO2, at 6.25%, more than those with a low one (Al, Ga, In, Mg, Co and Ni): 42 of 42 pairs go the right way. This met our marks. The order within either group wasn't tested.", "Which way HfO2's phases move with more Y, Sr, Ba, Mg or Ce, against experiment: 5 of 6 go the right way. This met our marks. The wrong one is Mg's.", "Other dopants weren't checked, nor the effects of vacancies or strain.", "VASP's r²SCAN+rVV10 differs by 6% on 23 energies (of 36 meV per formula unit on average).", "In undoped crystals, on 33 energies (of 47 meV per formula unit on average), the differences from the RPA are 6% for r²SCAN+rVV10, 33% for r²SCAN, 13% for PBEsol, 35% for LDA and 50% for HSE06.", "A doped cell's stress-free phases are searched twice, the second time harder. So a lower form may remain.", "Another quasi-random arrangement of the dopants changed 84 energies between phases by 24% on average, and 28 meV per formula unit at most."], "doubts": ["Some of these results are doubtful; see the notes after them."], "energy_over_the_polar_phase_meV_per_formula_unit": {"monoclinic (P2₁/c)": {"r²SCAN+rVV10": -26.0, "r²SCAN": -39.4, "PBEsol": -39.6, "LDA": -29.8, "HSE06": -49.2, "methods_agree_on_the_sign": "yes"}, "antipolar orthorhombic (Pbca)": {"r²SCAN+rVV10": 28.2, "r²SCAN": 32.5, "PBEsol": 22.9, "LDA": 19.1, "HSE06": 35.4, "methods_agree_on_the_sign": "yes"}, "tetragonal (P4₂/nmc)": {"r²SCAN+rVV10": -8.9, "r²SCAN": -5.9, "PBEsol": -2.1, "LDA": -9.9, "HSE06": -5.4, "methods_agree_on_the_sign": "yes"}}, "lowest_of_these": {"r²SCAN+rVV10": "monoclinic", "r²SCAN": "monoclinic", "PBEsol": "monoclinic", "LDA": "monoclinic", "HSE06": "monoclinic"}, "changes": {"from": "Hf0.5Zr0.5O2 with Si on 6.25% of the cation sites, stress-free", "the monoclinic (P2₁/c) phase's energy over the polar phase's, in meV per formula unit": {"r²SCAN+rVV10": 9.8, "r²SCAN": 10.0, "PBEsol": 10.9, "LDA": 11.3, "HSE06": 11.3, "methods_agree_on_the_sign": "yes"}, "the antipolar orthorhombic (Pbca) phase's energy over the polar phase's, in meV per formula unit": {"r²SCAN+rVV10": 13.2, "r²SCAN": 7.2, "PBEsol": 8.2, "LDA": 12.1, "HSE06": 5.4, "methods_agree_on_the_sign": "yes"}, "the tetragonal (P4₂/nmc) phase's energy over the polar phase's, in meV per formula unit": {"r²SCAN+rVV10": 16.0, "r²SCAN": 13.7, "PBEsol": 16.2, "LDA": 19.0, "HSE06": 14.2, "methods_agree_on_the_sign": "yes", "note": "In the other case the tetragonal cell has lost many of its eighth bonds."}, "the polar phase's gap, in eV": {"r²SCAN+rVV10": -2.91, "r²SCAN": -2.93, "PBEsol": -2.67, "LDA": -2.73, "HSE06": -3.43, "methods_agree_on_the_sign": "yes"}, "the polar phase's last filled and first empty levels, in eV": {"HSE06": [3.34, -0.09]}}, "phases": {"polar orthorhombic (Pca2₁)": {"search": "The last vacancy had 63 distinct sites, and r²SCAN+rVV10 refined 6.", "r²SCAN+rVV10": {"a_b_c_A": [5.259, 5.031, 5.04], "volume_per_cation_site_A3": 33.34, "by_element": {"Si": {"coordination": 3.9, "bond_A": 1.759, "bader_charge_e": 2.15}, "Hf": {"coordination": 6.3, "bond_A": 2.113, "bader_charge_e": 2.72}, "Zr": {"coordination": 6.4, "bond_A": 2.137, "bader_charge_e": 2.65}, "O": {"coordination": 3.1, "bond_A": 2.094, "bader_charge_e": -1.37}}, "mean_anion_shifts_from_fluorite_A": {"tetragonal_along_a": 0.369, "polar_along_c": 0.207, "antipolar_along_c": 0.228}, "rms_shift_from_the_pure_phase_A": 0.25}, "r²SCAN": {"a_b_c_A": [5.281, 5.043, 5.054]}, "PBEsol": {"a_b_c_A": [5.246, 5.028, 5.033]}, "LDA": {"a_b_c_A": [5.192, 4.991, 4.993]}, "gap_eV": {"r²SCAN+rVV10": 1.58, "r²SCAN": 1.59, "PBEsol": 1.29, "LDA": 1.22, "HSE06": 2.2}, "lowest_sites_found": [{"what": "anion vacancy", "bonded_sites": ["Hf", "Si", "Zr", "Zr"], "nearest_dopant_A": 2.1, "nearest_vacancy_A": 2.5}, {"what": "anion vacancy", "bonded_sites": ["Si", "Zr", "Zr"], "nearest_dopant_A": 2.1, "nearest_vacancy_A": 2.5}]}, "monoclinic (P2₁/c)": {"search": "The last vacancy had 63 distinct sites, and r²SCAN+rVV10 refined 6.", "r²SCAN+rVV10": {"a_b_c_A": [5.331, 5.11, 5.112], "angles_deg": [90.0, 90.0, 99.5], "volume_per_cation_site_A3": 34.34, "by_element": {"Si": {"coordination": 3.4, "bond_A": 1.753, "bader_charge_e": 2.21}, "Hf": {"coordination": 6.5, "bond_A": 2.117, "bader_charge_e": 2.71}, "Zr": {"coordination": 6.3, "bond_A": 2.126, "bader_charge_e": 2.64}, "O": {"coordination": 3.1, "bond_A": 2.09, "bader_charge_e": -1.37}}}, "r²SCAN": {"a_b_c_A": [5.349, 5.126, 5.124], "angles_deg": [90.0, 90.0, 99.6]}, "PBEsol": {"a_b_c_A": [5.317, 5.105, 5.117], "angles_deg": [90.0, 90.0, 99.8]}, "LDA": {"a_b_c_A": [5.265, 5.061, 5.08], "angles_deg": [90.0, 90.0, 99.8]}, "gap_eV": {"r²SCAN+rVV10": 1.54, "r²SCAN": 1.54, "PBEsol": 1.19, "LDA": 1.11, "HSE06": 2.13}, "last_filled_and_first_empty_levels'_shifts_from_the_polar_phase_eV": {"HSE06": [0.04, -0.03]}, "lowest_sites_found": [{"what": "anion vacancy", "bonded_sites": ["Si", "Zr", "Zr"], "nearest_dopant_A": 2.1, "nearest_vacancy_A": 2.6}, {"what": "anion vacancy", "bonded_sites": ["Hf", "Si", "Zr"], "nearest_dopant_A": 2.1, "nearest_vacancy_A": 2.6}]}, "antipolar orthorhombic (Pbca)": {"search": "The last vacancy had 63 distinct sites, and r²SCAN+rVV10 refined 6.", "r²SCAN+rVV10": {"a_b_c_A": [5.217, 5.002, 5.062], "volume_per_cation_site_A3": 33.03, "by_element": {"Si": {"coordination": 3.7, "bond_A": 1.764, "bader_charge_e": 2.55}, "Hf": {"coordination": 6.7, "bond_A": 2.129, "bader_charge_e": 2.73}, "Zr": {"coordination": 6.4, "bond_A": 2.139, "bader_charge_e": 2.6}, "O": {"coordination": 3.2, "bond_A": 2.098, "bader_charge_e": -1.37}}}, "r²SCAN": {"a_b_c_A": [5.228, 5.027, 5.082]}, "PBEsol": {"a_b_c_A": [5.208, 5.0, 5.046]}, "LDA": {"a_b_c_A": [5.166, 4.959, 5.004]}, "gap_eV": {"r²SCAN+rVV10": 1.73, "r²SCAN": 1.7, "PBEsol": 1.35, "LDA": 1.3, "HSE06": 2.36}, "last_filled_and_first_empty_levels'_shifts_from_the_polar_phase_eV": {"HSE06": [-0.31, -0.15]}, "lowest_sites_found": [{"what": "anion vacancy", "bonded_sites": ["Zr", "Zr", "Zr", "Zr"], "nearest_dopant_A": 4.0, "nearest_vacancy_A": 4.8}, {"what": "anion vacancy", "bonded_sites": ["Hf", "Si", "Zr"], "nearest_dopant_A": 2.0, "nearest_vacancy_A": 4.8}]}, "tetragonal (P4₂/nmc)": {"search": "The last vacancy had 63 distinct sites, and r²SCAN+rVV10 refined 6.", "r²SCAN+rVV10": {"a_b_c_A": [5.183, 5.059, 5.049], "volume_per_cation_site_A3": 33.1, "by_element": {"Si": {"coordination": 3.5, "bond_A": 1.706, "bader_charge_e": 2.56}, "Hf": {"coordination": 6.4, "bond_A": 2.121, "bader_charge_e": 2.73}, "Zr": {"coordination": 6.3, "bond_A": 2.141, "bader_charge_e": 2.62}, "O": {"coordination": 3.0, "bond_A": 2.083, "bader_charge_e": -1.38}}, "rms_shift_from_the_pure_phase_A": 0.28, "share_of_Hf_and_Zr_with_eight_bonds_of_those_that_vacancies_allow": 0.58}, "r²SCAN": {"a_b_c_A": [5.208, 5.071, 5.065]}, "PBEsol": {"a_b_c_A": [5.172, 5.054, 5.044]}, "LDA": {"a_b_c_A": [5.11, 5.014, 4.999]}, "gap_eV": {"r²SCAN+rVV10": 1.18, "r²SCAN": 1.15, "PBEsol": 0.89, "LDA": 0.87, "HSE06": 1.79}, "last_filled_and_first_empty_levels'_shifts_from_the_polar_phase_eV": {"HSE06": [0.36, -0.06]}, "lowest_sites_found": [{"what": "anion vacancy", "bonded_sites": ["Hf", "Si", "Zr", "Zr"], "nearest_dopant_A": 2.1, "nearest_vacancy_A": 2.6}, {"what": "anion vacancy", "bonded_sites": ["Si", "Zr", "Zr", "Zr"], "nearest_dopant_A": 2.4, "nearest_vacancy_A": 2.6}]}, "non-polar orthorhombic (Pbcn)": {"not_found": "The Pbcn phase wasn't found with fewer vacancies, so there was no cell to put these in."}}, "r²SCAN+rVV10_structure_of_the_polar_phase": {"cell_A": [[10.518, 0.0, 0.0], [0.0, 10.063, 0.0], [0.0, 0.0, 10.081]], "fractional_positions": {"Si": "0.0651 0.9476 0.9627; 0.2162 0.4976 0.2654", "Hf": "0.0130 0.0118 0.5079; 0.9761 0.2401 0.7532; 0.0080 0.5052 0.4958; 0.9917 0.7652 0.2617; 0.2601 0.2415 0.5070; 0.2589 0.7323 0.4776; 0.4886 0.2582 0.2565; 0.4757 0.2457 0.7548; 0.5263 0.5135 0.9965; 0.5163 0.5028 0.4982; 0.4913 0.7466 0.2455; 0.7238 0.0084 0.7539; 0.7672 0.2427 0.0032; 0.7632 0.2393 0.5012; 0.7758 0.7526 0.0025", "Zr": "0.9848 0.2354 0.2457; 0.0206 0.5062 0.0105; 0.9837 0.7398 0.7451; 0.2388 0.0144 0.2435; 0.2393 0.9913 0.7613; 0.2662 0.2693 0.0241; 0.2277 0.5090 0.7412; 0.2664 0.7368 0.9992; 0.4988 0.0058 0.0060; 0.5092 0.0098 0.4976; 0.4756 0.7392 0.7362; 0.7359 0.0183 0.2422; 0.7447 0.5123 0.2523; 0.7344 0.5116 0.7497; 0.7565 0.7493 0.5020", "O": "0.1425 0.1515 0.1350; 0.1140 0.1395 0.3874; 0.1329 0.1445 0.6461; 0.0838 0.4064 0.1865; 0.1855 0.4086 0.4167; 0.0642 0.4042 0.6662; 0.1754 0.3991 0.9110; 0.1834 0.6055 0.1285; 0.1083 0.6227 0.3576; 0.1292 0.6439 0.6140; 0.1112 0.6430 0.8792; 0.0868 0.8891 0.1218; 0.1552 0.8816 0.3812; 0.0712 0.9031 0.6682; 0.3910 0.1314 0.1337; 0.3581 0.1074 0.3802; 0.3845 0.1075 0.6316; 0.3297 0.1260 0.8866; 0.3202 0.3802 0.1935; 0.4308 0.3365 0.4372; 0.3154 0.3456 0.6757; 0.4323 0.3514 0.9320; 0.4222 0.6477 0.0936; 0.3431 0.5991 0.3401; 0.3784 0.6049 0.6034; 0.3604 0.6094 0.8605; 0.3360 0.8721 0.1448; 0.4168 0.8435 0.4097; 0.3131 0.8404 0.6468; 0.4036 0.8686 0.8876; 0.6323 0.1540 0.1244; 0.6128 0.1476 0.3749; 0.6316 0.1449 0.6261; 0.5888 0.1321 0.8746; 0.5737 0.4170 0.1768; 0.6808 0.4064 0.4244; 0.5652 0.4082 0.6771; 0.6854 0.4076 0.9226; 0.6602 0.6446 0.1239; 0.6064 0.6425 0.3735; 0.6300 0.6398 0.6213; 0.6123 0.6502 0.8706; 0.5753 0.9096 0.1707; 0.6734 0.9091 0.4198; 0.5669 0.9021 0.6647; 0.6751 0.9079 0.9295; 0.8784 0.1153 0.1261; 0.8644 0.1077 0.3764; 0.8820 0.1051 0.6227; 0.8389 0.1283 0.8601; 0.8339 0.3603 0.1642; 0.9257 0.3443 0.4198; 0.8199 0.3431 0.6731; 0.9406 0.3398 0.9286; 0.9143 0.6278 0.1297; 0.8622 0.6188 0.3776; 0.8814 0.6049 0.6243; 0.8632 0.6116 0.8795; 0.8281 0.8513 0.1797; 0.9242 0.8497 0.4330; 0.8142 0.8421 0.6814; 0.9388 0.8558 0.9188"}}, "notes_on_the_results": {"doubts": ["The cell that is listed as the polar phase is strongly distorted, and lies 25% of the way to the tetragonal phase. The other energies count from it.", "The cell that is listed as tetragonal is so only on average. It has distorted with the cell's own period, and only 58% of the Hf and Zr that could have eight bonds keep them. An undistorted tetragonal phase would lie higher."]}, "run_times": ["one phase's search with PET-MAD, and its r²SCAN+rVV10 relaxations in our DFT code, 5 runs (96 atoms): 204 to 823 s each on 4 vCPUs (AMD EPYC).", "one phase's search with PET-MAD, and its r²SCAN+rVV10 relaxations in our DFT code, 5 runs (96 atoms): 282 to 672 s each on 8 vCPUs (AMD EPYC).", "r²SCAN+rVV10 single points in our DFT code with a vacancy on each distinct site, and relaxations with steps from PET-MAD, 8 runs (94 to 95 atoms): 1,797 to 4,013 s each on 8 vCPUs (AMD EPYC, Intel Xeon).", "tighter r²SCAN+rVV10 relaxations of the phases in our DFT code, 4 runs (94 atoms): 106 to 187 s each on 8 vCPUs (Intel Xeon).", "r²SCAN+rVV10 single points in our DFT code, with a search for lower electronic states and Bader charges (94 atoms): 6,811 s on 8 vCPUs (Intel Xeon).", "the phases, bands and saddle relaxed again in r²SCAN, in our DFT code, with steps from PET-MAD (94 atoms): 3,010 s on 8 vCPUs (AMD EPYC).", "tighter r²SCAN relaxations of the phases in our DFT code (94 atoms): 365 s on 8 vCPUs (AMD EPYC).", "r²SCAN single points in our DFT code, with a search for lower electronic states (94 atoms): 1,266 s on 8 vCPUs (Intel Xeon).", "the phases, bands and saddle relaxed again in PBEsol, in our DFT code, with steps from PET-MAD (94 atoms): 4,713 s on 8 vCPUs (AMD EPYC).", "tighter PBEsol relaxations of the phases in our DFT code (94 atoms): 1,222 s on 8 vCPUs (Intel Xeon).", "PBEsol single points in our DFT code, with a search for lower electronic states (94 atoms): 278 s on 8 vCPUs (Intel Xeon).", "the phases, bands and saddle relaxed again in LDA, in our DFT code, with steps from PET-MAD (94 atoms): 5,483 s on 8 vCPUs (Intel Xeon).", "tighter LDA relaxations of the phases in our DFT code (94 atoms): 263 s on 8 vCPUs (Intel Xeon).", "LDA single points in our DFT code, with a search for lower electronic states (94 atoms): 150 s on 8 vCPUs (Intel Xeon).", "HSE06 single points in our DFT code, with a search for lower electronic states, 2 runs (94 atoms): 40 to 188 s each on one H100."]}